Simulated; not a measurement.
{"formula": "Ag2GeS3", "space_group": "Cmc2_1", "property": "point defect", "of": {"defect": "Ag vacancy"}, "method": {"name": "r²SCAN supercell at one k-point, searched from several starting structures in PBEsol, corrected for its size, and set against HSE06's band edges", "program": "VASP 6.6.1, with our DFT code for the band edges and the permittivity, and pydefect 0.10.1 for the correction", "known_error": "This sort of defect wasn't checked systematically, but donors' levels deeper than 0.1 eV were 0.4 eV from measured ones on average, and anion vacancies' 0.6 eV; formation energies were 0.5 eV off for Schottky and Frenkel pairs, nearly all in halides, and a like calculation of neutral oxygen vacancies was 0.8 eV off."}, "notes": ["Charges from +1 to −1 were calculated, in a supercell of 48 atoms whose images lie 9.5 Å apart. There, at one mean-value k-point, away from Γ, VASP relaxed eight defect structures with PBEsol, and then, with r²SCAN, the best at each charge that the defect held. A relaxation stops, often at its first step in the second functional, once it is predicted to gain under 4 meV more in the first or 8 meV in the second, and that gain is counted. One that runs out of steps may have up to 50 meV left. The size correction (after Kumagai and Oba) uses a static permittivity of 9.7 to 11.6 by axis.", "The remaining notes are on the crystal's structure and ground state.", "r²SCAN puts Cu's and Ag's filled d levels too high, so such a compound's gap is typically 0.6 to 1.1 eV too narrow, and can close."], "caution": "Some of these results are doubtful; see the notes after them.", "values": {"host_band_gap_eV": 1.64, "stable_charges": [0, -1], "transition_levels": [{"charges": "0/-1", "above_valence_band_eV": 0.12, "below_conduction_band_eV": 1.52, "kind": "shallow acceptor"}], "formation_energy_with_fermi_level_at_valence_band_top_eV": {"0": 1.07, "-1": 1.19}, "formation_energy_with_fermi_level_in_mid_gap_eV": 0.37, "growth_for_these_energies": {"favours_the_defect": "most", "chemical_potentials_from_elements_at_0_K_eV": {"Ag": -0.28}, "in_equilibrium_with": ["elemental S", "solid GeS₂ from the Materials Project"]}, "opposite_growth": {"chemical_potentials_from_elements_at_0_K_eV": {"Ag": 0.0}, "in_equilibrium_with": ["elemental Ag"], "adds_to_formation_energy_eV": 0.28}}, "structure": {"cell": {"a": 11.814, "b": 7.04, "c": 6.451}, "sites": [["Ag", "8b", 0.1549, 0.1475, 0], ["Ge", "4a", 0, 0.3407, 0.4713], ["S", "4a", 0, 0.3592, 0.8348], ["S", "8b", 0.1565, 0.1956, 0.3889]], "relaxed_in": "r²SCAN", "starting_structure": "a calculated one from the Materials Project"}, "ground_state": {"method": "r²SCAN", "program": "our DFT code", "energy_above_hull_meV_per_atom": 5, "magnetic_order": "none"}, "notes_on_the_results": {"notes": ["Aligned by the mean electrostatic potential, HSE06's valence-band top lies 0.50 eV below r²SCAN's, and its conduction-band bottom 0.21 eV above r²SCAN's, whose gap is 0.93 eV with the supercell's settings. Unless it is said below, a deep level stays put while those edges move, so its depth changes by that edge's shift.", "The level (0/−1) is shallow: no deeper state of its hole was found by a search that began in PBEsol, and a hydrogen-like model with a calculated band mass of 0.92 free-electron masses binds it by roughly 0.12 eV.", "At a charge of −1, its 4 nearest S (at first 2.52 to 2.59 Å away) move about 0.15 Å inwards.", "With the Fermi level at the valence-band top, the formation energy is 2.84 eV at a charge of +1. By these runs that charge is never stable, and in a larger cell the defect may not keep it.", "With the Fermi level less than 0.45 eV below the conduction-band bottom its energy is below zero, so it would form until it had pushed the Fermi level back.", "The remaining notes are on the crystal's structure and ground state.", "The crystal lies 5 meV per atom above another structure of this formula, one from our own calculations in space group Cc."]}, "run_times": {"this_property": ["Our DFT code, r²SCAN single point (12 atoms, 36 k-points): 9 s on 4 vCPUs (AMD EPYC).", "Our DFT code, HSE06 single point with band energies (12 atoms, 64 k-points, bands at 1 k-point): 72 s on 16 vCPUs (AMD EPYC).", "Our DFT code, r²SCAN single point with band energies (12 atoms, 105 k-points, bands at 4 k-points): 18 s on 4 vCPUs (AMD EPYC).", "Our DFT code, r²SCAN DFPT Γ-point phonons, permittivity and Born charges with their ground state (12 atoms, 96 k-points, further k-points of its own for the field's response): 1.7 min on 16 vCPUs (AMD EPYC).", "pydefect, finite-size charge corrections, 7 runs: 2 s each on 4 vCPUs (Intel Xeon), summing to 14 s.", "Its runs, timed or not, include those on the perfect crystal, and any on an element, but not those behind its hull of competing phases."]}}